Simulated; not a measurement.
{"formula": "V1.5Ga0.5O3", "space_group": "C2/c", "property": "random alloy", "of": {"alloy": "(V1-xGax)2O3", "x": 0.25}, "method": {"name": "r²SCAN+U (U = 1 eV on V) on a special quasirandom cell of 60 atoms, at 0 K and without the entropy of mixing; the gap is HSE06's without spin–orbit coupling, from that cell's highest filled level to its lowest empty one", "program": "The DFT code, and icet 4.0 for the arrangement", "known_error": "In our tests on seven magnetic oxides of Ti or V, HSE06's gap was 0.9 to 2.2 eV wider than the measured one."}, "notes": ["The gap is that of one small arrangement, whose outermost levels may lie on a few atoms, so it can differ in a larger cell.", "r²SCAN+U can choose the wrong magnetic order for an end member, or give one to a crystal that really has none.", "The distances are means over each shared site's 6 nearest atoms.", "The formation energy is relative to V's fitted energy, α-Ga and O₂'s fitted energy."], "structure": {"cell": {"a": 8.639, "b": 5.081, "c": 5.476, "beta": 123.17}, "sites": [[{"V": 0.75, "Ga": 0.25}, "8f", 0.099, 0.2487, 0.0549], ["O", "4e", 0, 0.0654, 0.25], ["O", "8f", 0.1521, 0.3999, 0.7547]], "relaxed_in": "r²SCAN+U", "starting_structure": "one between the relaxed V2O3 and Ga2O3, both begun in the structure of V2O3, which is a measured one from the Crystallography Open Database"}, "values": {"band_gap_eV": 2.35, "mixing_energy_meV_per_atom": 15.2, "interaction_parameter_eV_per_shared_site": 0.203, "formation_energy_eV_per_atom": -2.412, "net_spin_moment_μB_per_atom": 0.0, "mean_sizes_of_spin_moments_in_atomic_spheres_μB": {"V": 1.47}, "density_g_per_cm3": 5.26, "volume_Å3_per_atom": 10.06, "volume_above_vegards_law_percent": 0.4, "mean_nearest_neighbour_distances_Å": {"V–O": 2.03, "Ga–O": 2.01}}, "ground_state": {"method": "r²SCAN+U", "program": "dft", "energy_above_hull_meV_per_atom": 25}, "notes_on_the_results": {"notes": ["Among measured and predicted phases the hull is of V2O3 (C2/c) and GaVO3 (C2/c), and lies 10 meV per atom below the end members in this structure, from which the mixing energy is taken.", "The cell's spins were started in the antiferromagnetic order that was found for V2O3, with its ions' orbitals filled as in the end members. No other start was tried, so a lower state may exist, and a real alloy's spins may be disordered. The mixing energy is taken from each end member's own lowest state, which for Ga2O3 has no moments.", "The structure is the supercell's average, in V2O3's symmetry, and the atoms lie up to 0.08 Å from its sites. A learned potential took the relaxation's first steps, and DFT finished it."]}, "run_times": {"this_property": ["r²SCAN+U single point, 13 runs: from 5 s (10 atoms, 320 k-points, light settings) to 16 s (10 atoms, 108 k-points, spin-polarised) on 4 vCPUs, summing to 2.4 min.", "r²SCAN+U single point, 12 runs (spin-polarised): from 6 s (20 atoms, 200 k-points, light settings) to 26 s (20 atoms, 160 k-points, light settings) on 16 vCPUs, summing to 2.5 min.", "r²SCAN+U search for the lowest filling of the orbitals, 3 runs (spin-polarised, light settings): from 11 s (20 atoms, 18 k-points) to 63 s (10 atoms, 3×3×3 k-mesh) on 4 vCPUs, summing to 97 s.", "r²SCAN+U relaxation (10 atoms, 432 k-points, spin-polarised, 5 steps): 16 s on 4 vCPUs (Intel Xeon 6975P-C).", "r²SCAN+U relaxation, 4 runs (spin-polarised): from 18 s (20 atoms, 90 k-points, 10 steps) to 31 s (20 atoms, 90 k-points, 12 steps) on 16 vCPUs (AMD EPYC), summing to 98 s.", "r²SCAN+U single point with band energies, 5 runs (20 atoms, 200 k-points, spin-polarised): from 7 s (bands at 8 k-points) to 27 s (bands at 198 k-points) on 16 vCPUs (AMD EPYC), summing to 78 s.", "The learned potential PET-MAD, first guess at the structure, which DFT may not use (20 atoms): 14 s on 4 vCPUs (AMD EPYC).", "r²SCAN single point, 3 runs: from 13 s (10 atoms, 384 k-points) to 19 s (20 atoms, 60 k-points, spin-polarised) on 4 vCPUs (AMD EPYC), summing to 49 s.", "r²SCAN single point (20 atoms, 200 k-points): 9 s on 16 vCPUs (AMD EPYC).", "r²SCAN relaxation, 2 runs (20 atoms): 7 s (36 k-points, 2 steps) and 8 s (60 k-points, 5 steps) on 16 vCPUs (AMD EPYC).", "r²SCAN relaxation (20 atoms, 48 k-points, 8 steps): 21 s on 4 vCPUs (AMD EPYC).", "r²SCAN single point with band energies (10 atoms, 384 k-points, bands at 199 k-points): 10 s on 16 vCPUs (AMD EPYC).", "r²SCAN single point with band energies, 2 runs (10 atoms, 384 k-points): 14 s (bands at 32 k-points) and 14 s (bands at 27 k-points) on 4 vCPUs (AMD EPYC).", "The learned potential PET-OMat, relaxations of the shaken end members, with the choice of their supercell (60 atoms): 35 s on 4 vCPUs (AMD EPYC).", "icet and the learned potential PET-OMat, search for a special quasirandom structure, and its relaxation to start DFT from (60 atoms): 24 s on 4 vCPUs (AMD EPYC).", "r²SCAN+U relaxation (60 atoms, 36 k-points, spin-polarised, 7 steps): 5.2 min on 16 vCPUs (AMD EPYC).", "r²SCAN+U single point (60 atoms, 75 k-points, spin-polarised): 4.0 min on 16 vCPUs (AMD EPYC).", "r²SCAN+U single point with band energies, 2 runs (60 atoms, 75 k-points, spin-polarised): 7.0 min (bands at 82 k-points) and 7.3 min (bands at 155 k-points) on 16 vCPUs (AMD EPYC).", "HSE06 single point with band energies (60 atoms, 12 k-points, bands at 4 k-points, spin-polarised): 3.8 min on 32 vCPUs (AMD EPYC).", "Together these used 10 vCPU-hours.", "Its runs, timed or not, include those on its pure end members."]}}